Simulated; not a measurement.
{"material": "Fm-3m GdSb(100) on P6₃/m Nb₃S₄(10-10)", "family": "joints between two conductors", "design": {"substrate": "Nb3S4", "film": "GdSb", "fit": 1}, "method": "One abrupt interface between two stoichiometric slabs in vacuum, at 0 K, with the film strained to the substrate. Indices are on the axes of each space group's standard setting. Each crystal was relaxed beforehand in r²SCAN+rVV10 in VASP. The learned potential PET-MAD ranked its faces and endings, and with D3 chose the arrangement, and but for magnetic metals and some other magnets set the film's thinning and inner displacements and each slab's far face, which DFT holds as they are. r²SCAN+rVV10 in our DFT code (PAW, 480 eV, dipole correction) relaxed up to 6 Å on each side of the interface, and the same atoms of each slab alone, for up to three pairs of endings. The values are those of the pair with the highest work of separation less the cost of its two cuts, which is the potential's less what the bare slabs gain in DFT.", "check_against_measurements": {"summary": "The works were compared with published values for 30 pairs. The 6 pairs of solid elements, whose values rest on estimated surface energies, were 0.27 J/m² off (root mean square), but the 24 of a metal on a carbide, nitride or boride, mostly measured as liquid drops and then raised by 28% (the median by which the solid metals' calculated surface energies exceed their liquids' measured surface tensions), were 1.3 J/m² too high on average, and their differences hardly beat predicting none (1.15 against 1.26 J/m²). The work functions of 41 faces, nearly all of elements, were 0.31 eV off, and 0.11 eV too low on average. Works between other compounds, and the distance, are unchecked. About a fifth of the library was added after this comparison: most of its magnets, ordered alloys and semimetals, every crystal of over 24 atoms, and those with Pr, Nd or a noble gas.", "properties": {"work of separation": {"bar": "missed, with an error in a change of 1.18 J/m², against a bar of 0.45 and 1.44 for predicting no change", "least_change_taken_as_resolved": "1.45 J/m²"}, "contact potential": {"bar": "missed, with an error in a change of 0.41 eV, against a bar of 0.30 and 0.82 for predicting no change", "least_change_taken_as_resolved": "0.45 eV"}}}, "known_limit": "Where our DFT code holds a lanthanide's 4f shell in the core, it uses pslibrary's PAW files with an added f projector. That projector was set by agreement with VASP, so a repeat in VASP isn't wholly independent.", "warnings": ["The 4f electrons of Gd are held in the core, as for a trivalent atom, by pslibrary's PAW files with an added f projector that was set by agreement with VASP.", "Nothing tests how far the two crystals would react in time, or whether this interface could be grown. Other faces, endings or oxygen contents can give very different values."], "caution": "Some of these results are doubtful; see the notes after them.", "substrate": {"formula": "Nb3S4", "space_group": "P6_3/m", "lattice_lengths_A": [9.586, 9.586, 3.385], "face": "(10-10)", "cells_in_the_ending": 1, "outer_planes_before_relaxing": "Nb, S at 0.5 Å, S at 1.4 Å, Nb at 1.9 Å", "on_the_relaxed_bare_face": "each element's outermost atom lies at a depth of 0.0 Å for Nb and 0.2 Å for S", "bare_work_function_eV": 3.65}, "film": {"formula": "GdSb", "space_group": "Fm-3m", "lattice_lengths_A": [6.228, 6.228, 6.228], "face": "(100)", "cells_in_the_ending": 1, "outer_planes_before_relaxing": "GdSb, GdSb at 3.1 Å", "on_the_relaxed_bare_face": "each element's outermost atom lies at a depth of 0.0 Å for Sb and 0.2 Å for Gd", "note": "The lattice lengths are the unstrained crystal's, and the bare levels the strained film's.", "bare_work_function_eV": 4.1}, "fit": "5 cells of GdSb(100) on 3 of Nb₃S₄(10-10), with [031] along [1-210], in 97.3 Å² and 124 atoms; the film is strained by +3.1% and −2.6% in the plane and +0.2% along its normal", "values": {"work_of_separation_J_per_m2": 1.18, "shortest_distance_across_A": 2.78, "contact_potential_eV": 0.45}, "standard_errors": {}, "definitions": {"work_of_separation_J_per_m2": "The energy to part the interface into two relaxed slabs, with the film still strained.", "shortest_distance_across_A": "The shortest distance between an atom of the substrate and one of the film.", "contact_potential_eV": "The film's work function less the substrate's, on the bare faces that join."}, "search": ["the learned potential PET-MAD, with D3's dispersion, relaxed 32 placings of 2 pairs of endings, and has a work of separation of 1.34 J/m² for this one", "Nb₃S₄ ends, before relaxing and in one cell of its face, in Nb, S at 0.5 Å, S at 1.4 Å, Nb at 1.9 Å", "GdSb ends, before relaxing and in one cell of its face, in GdSb, GdSb at 3.1 Å", "the potential has no spin, and was given Y in place of Gd"], "other_endings": ["in the same DFT with Nb₃S₄ ending in S, S₂ at 0.4 Å, Nb at 0.7 Å, Nb₂ at 1.8 Å, which ranks 0.47 J/m² behind: contact potential −0.98 eV and work of separation 0.70 J/m², with a bare work function of 5.08 eV for Nb₃S₄ and Gd–S nearest across (its joined cell's furthest atom, of Gd, moved 0.38 Å)"], "bonding": "shortest distance across 2.78 Å (Gd–S, the film's atom first); contacts within 1.17 times their covalent radii and 0.7 Å of both atoms' shortest: Gd–S 2.1 per nm² at 2.78–2.92 Å, Sb–Nb 5.1 per nm² at 2.82–3.17 Å, Gd–Nb 4.1 per nm² at 3.20–3.55 Å", "structure": {"cell_A": [[0.0, 9.586, 0.0], [-10.154, 0.0, 0.0], [0.0, 0.0, 40.32]], "symbols": "S S S Nb Nb Nb Nb S S S Nb S S Nb S S S Nb Nb Nb Nb S S S Nb S S Nb S S S Nb Nb Nb Nb S S S Nb S S Nb S S S Nb Nb Nb Nb S S S Nb S S Nb S S S Nb Nb Nb Nb S S S Nb S S Nb S S S Nb Nb Nb Nb S S S Nb S S Nb Gd Sb Gd Sb Gd Sb Gd Sb Gd Sb Gd Sb Gd Sb Gd Sb Gd Sb Gd Sb Gd Sb Gd Sb Gd Sb Gd Sb Gd Sb Gd Sb Gd Sb Gd Sb Gd Sb Gd Sb", "substrate_atoms": 84, "positions_from_the_learned_potential_A": [[-4.23, 1.79, 6.74], [-5.92, 4.77, 7.02], [-5.92, 8.28, 7.24], [-4.23, 6.55, 7.66], [-5.92, 1.14, 8.37], [-4.23, 3.45, 8.53], [-5.92, 7.57, 9.66], [-4.23, 5.77, 9.92], [-4.23, 9.51, 9.91], [-5.93, 2.8, 10.2], [-5.92, 0.68, 11.75], [-5.92, 7.82, 12.2], [-4.23, 1.76, 13.16], [-4.23, 8.91, 13.62], [-4.23, 6.72, 15.07], [-5.92, 0.0, 15.45], [-5.92, 3.69, 15.54], [-4.23, 1.93, 15.78], [-5.93, 6.05, 16.7], [-4.22, 8.32, 16.96], [-5.92, 2.85, 17.88], [-4.24, 1.07, 18.11], [-4.24, 4.78, 18.19], [-5.93, 7.67, 18.59], [-5.93, 5.52, 20.01], [-5.87, 3.1, 20.56], [-4.19, 6.68, 21.26], [-4.2, 4.32, 21.89], [-0.85, 1.79, 6.74], [-2.54, 4.77, 7.02], [-2.54, 8.28, 7.24], [-0.84, 6.55, 7.66], [-2.54, 1.14, 8.37], [-0.85, 3.45, 8.53], [-2.54, 7.57, 9.66], [-0.85, 5.77, 9.92], [-0.85, 9.51, 9.91], [-2.54, 2.8, 10.2], [-2.54, 0.68, 11.75], [-2.54, 7.82, 12.2], [-0.85, 1.76, 13.16], [-0.85, 8.91, 13.62], [-0.85, 6.72, 15.07], [-2.54, 0.0, 15.45], [-2.54, 3.69, 15.54], [-0.85, 1.93, 15.78], [-2.53, 6.04, 16.7], [-0.83, 8.32, 16.96], [-2.55, 2.84, 17.88], [-0.85, 1.08, 18.11], [-0.84, 4.76, 18.21], [-2.52, 7.63, 18.61], [-2.51, 5.41, 20.04], [-2.61, 2.97, 20.51], [-0.86, 6.33, 21.6], [-0.87, 3.93, 21.91], [-7.61, 1.79, 6.74], [-9.31, 4.77, 7.02], [-9.31, 8.28, 7.24], [-7.61, 6.55, 7.66], [-9.31, 1.14, 8.37], [-7.62, 3.45, 8.53], [-9.31, 7.57, 9.66], [-7.62, 5.77, 9.92], [-7.62, 9.51, 9.91], [-9.31, 2.8, 10.2], [-9.31, 0.68, 11.75], [-9.31, 7.82, 12.2], [-7.62, 1.76, 13.16], [-7.62, 8.91, 13.62], [-7.62, 6.72, 15.07], [-9.31, 0.0, 15.45], [-9.31, 3.69, 15.54], [-7.62, 1.93, 15.78], [-9.31, 6.04, 16.71], [-7.64, 8.32, 16.96], [-9.3, 2.83, 17.88], [-7.61, 1.07, 18.12], [-7.62, 4.78, 18.21], [-9.32, 7.62, 18.63], [-9.33, 5.42, 20.06], [-9.29, 2.94, 20.52], [-7.64, 6.59, 21.47], [-7.65, 4.18, 21.83], [-2.9, 2.57, 33.33], [-5.94, 3.53, 33.58], [-5.94, 3.53, 30.42], [-2.89, 2.57, 30.34], [-2.86, 2.6, 27.25], [-5.94, 3.51, 27.43], [-5.91, 3.44, 24.49], [-2.79, 2.65, 23.97], [-8.99, 4.49, 33.33], [-1.88, 5.45, 33.58], [-1.87, 5.45, 30.42], [-8.98, 4.49, 30.34], [-8.99, 4.5, 27.31], [-1.86, 5.46, 27.36], [-1.96, 5.69, 24.32], [-9.11, 4.5, 24.23], [-0.87, 8.33, 33.33], [-3.91, 9.28, 33.58], [-3.9, 9.28, 30.42], [-0.86, 8.33, 30.34], [-0.83, 8.34, 27.27], [-3.91, 9.3, 27.29], [-3.91, 9.25, 24.26], [-0.88, 8.48, 24.18], [-6.96, 0.66, 33.33], [-10.0, 1.61, 33.58], [-10.0, 1.61, 30.42], [-6.95, 0.66, 30.34], [-6.96, 0.63, 27.23], [-10.0, 1.64, 27.34], [-9.87, 1.59, 24.33], [-6.92, 0.64, 24.0], [-4.93, 6.41, 33.33], [-7.97, 7.37, 33.58], [-7.97, 7.37, 30.42], [-4.92, 6.41, 30.34], [-4.93, 6.39, 27.31], [-7.95, 7.35, 27.26], [-7.98, 7.36, 24.1], [-4.98, 6.29, 24.23]], "relaxed_positions_A": [[-4.23, 1.79, 6.74], [-5.92, 4.77, 7.02], [-5.92, 8.28, 7.24], [-4.23, 6.55, 7.66], [-5.92, 1.14, 8.37], [-4.23, 3.45, 8.53], [-5.92, 7.57, 9.66], [-4.23, 5.77, 9.92], [-4.23, 9.51, 9.91], [-5.93, 2.8, 10.2], [-5.92, 0.68, 11.75], [-5.92, 7.82, 12.2], [-4.23, 1.76, 13.16], [-4.23, 8.91, 13.62], [-4.23, 6.72, 15.07], [-5.92, 0.0, 15.45], [-5.92, 3.69, 15.54], [-4.23, 1.93, 15.78], [-5.92, 6.04, 16.69], [-4.22, 8.34, 16.96], [-5.92, 2.87, 17.89], [-4.24, 1.1, 18.13], [-4.23, 4.8, 18.21], [-5.93, 7.68, 18.58], [-5.95, 5.54, 20.05], [-5.88, 3.1, 20.58], [-4.19, 6.69, 21.27], [-4.21, 4.29, 21.91], [-0.85, 1.79, 6.74], [-2.54, 4.77, 7.02], [-2.54, 8.28, 7.24], [-0.84, 6.55, 7.66], [-2.54, 1.14, 8.37], [-0.85, 3.45, 8.53], [-2.54, 7.57, 9.66], [-0.85, 5.77, 9.92], [-0.85, 9.51, 9.91], [-2.54, 2.8, 10.2], [-2.54, 0.68, 11.75], [-2.54, 7.82, 12.2], [-0.85, 1.76, 13.16], [-0.85, 8.91, 13.62], [-0.85, 6.72, 15.07], [-2.54, 0.0, 15.45], [-2.54, 3.69, 15.54], [-0.85, 1.93, 15.78], [-2.53, 6.04, 16.7], [-0.84, 8.33, 16.95], [-2.55, 2.85, 17.88], [-0.85, 1.09, 18.13], [-0.84, 4.77, 18.23], [-2.52, 7.64, 18.6], [-2.53, 5.41, 20.09], [-2.6, 2.96, 20.51], [-0.86, 6.32, 21.64], [-0.86, 3.87, 21.92], [-7.61, 1.79, 6.74], [-9.31, 4.77, 7.02], [-9.31, 8.28, 7.24], [-7.61, 6.55, 7.66], [-9.31, 1.14, 8.37], [-7.62, 3.45, 8.53], [-9.31, 7.57, 9.66], [-7.62, 5.77, 9.92], [-7.62, 9.51, 9.91], [-9.31, 2.8, 10.2], [-9.31, 0.68, 11.75], [-9.31, 7.82, 12.2], [-7.62, 1.76, 13.16], [-7.62, 8.91, 13.62], [-7.62, 6.72, 15.07], [-9.31, 0.0, 15.45], [-9.31, 3.69, 15.54], [-7.62, 1.93, 15.78], [-9.31, 6.04, 16.7], [-7.63, 8.34, 16.95], [-9.31, 2.85, 17.88], [-7.61, 1.1, 18.13], [-7.62, 4.79, 18.22], [-9.32, 7.64, 18.61], [-9.3, 5.43, 20.09], [-9.29, 2.95, 20.52], [-7.63, 6.63, 21.47], [-7.65, 4.2, 21.83], [-2.88, 2.59, 33.42], [-5.92, 3.55, 33.66], [-5.92, 3.55, 30.51], [-2.87, 2.59, 30.43], [-2.86, 2.61, 27.33], [-5.92, 3.53, 27.47], [-5.88, 3.44, 24.5], [-2.77, 2.69, 23.99], [-8.97, 4.51, 33.42], [-1.86, 5.47, 33.66], [-1.86, 5.47, 30.51], [-8.97, 4.51, 30.43], [-8.98, 4.53, 27.38], [-1.85, 5.48, 27.39], [-1.89, 5.73, 24.31], [-9.07, 4.51, 24.25], [-0.85, 8.34, 33.42], [-3.89, 9.3, 33.66], [-3.89, 9.3, 30.51], [-0.84, 8.34, 30.43], [-0.83, 8.35, 27.34], [-3.9, 9.31, 27.31], [-3.9, 9.28, 24.24], [-0.86, 8.52, 24.24], [-6.94, 0.67, 33.42], [-9.98, 1.63, 33.66], [-9.98, 1.63, 30.51], [-6.94, 0.68, 30.43], [-6.93, 0.65, 27.31], [-9.98, 1.65, 27.42], [-9.87, 1.62, 24.41], [-6.92, 0.65, 24.05], [-4.91, 6.43, 33.42], [-7.95, 7.38, 33.66], [-7.95, 7.38, 30.51], [-4.9, 6.43, 30.43], [-4.92, 6.42, 27.35], [-7.95, 7.38, 27.33], [-7.97, 7.37, 24.13], [-4.94, 6.3, 24.25]], "largest_force_eV_per_A": 0.029}, "notes_on_the_results": {"warnings": ["GdSb has few states at its Fermi level, which its faces, strain or doping can therefore move, and it's calculated without spin–orbit coupling."]}, "run_times": ["structure search with the learned potential PET-MAD and D3 (124 atoms): 248 s on 16 vCPUs (AMD EPYC).", "r²SCAN+rVV10 relaxation of a slab in our DFT code, 3 runs (40 to 124 atoms): 198 to 2,948 s each on 16 vCPUs (Intel Xeon).", "r²SCAN+rVV10 single point of a slab in our DFT code, 2 runs (124 atoms): 505 to 643 s each on 60 vCPUs (AMD EPYC).", "r²SCAN+rVV10 relaxation of a slab in our DFT code, 2 runs (84 atoms): 170 to 187 s each on 16 vCPUs (Intel Xeon).", "r²SCAN+rVV10 single point of a slab in our DFT code, 2 runs (84 atoms): 145 to 246 s each on 16 vCPUs (Intel Xeon).", "r²SCAN+rVV10 single point of a slab in our DFT code (40 atoms): 388 s on 16 vCPUs (Intel Xeon)."]}